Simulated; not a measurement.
{"formula": "TiCl2", "space_group": "Pc", "property": "relaxed structure and formation energy", "method": {"name": "r²SCAN+U+rVV10 (U = 1.4 eV on Ti)", "program": "dft", "known_error": "On oxides and halides with a U in our tests, it missed measured formation enthalpies by 0.03 eV per atom and volumes by 2% on average. Its competing phases and elements may have used any of our builds. Put on one zero, their energies agreed within 0.13 meV per atom in nine of ten, but about one magnetic run in fifty ended in another state."}, "notes": ["A learned potential took the relaxation's first steps, and DFT finished it. No distortion of lower symmetry was looked for, except any that an order of spins or orbitals brings, so the crystal may be unstable against one.", "The hull is built from a list of measured and predicted phases of these elements, in the same method. Most of those were relaxed by a learned potential and then loosely by DFT, which in a few left the potential's cell as it was.", "The energies of the metals with a U, and of O₂, F₂ and Cl₂, each have a shift that is fitted to measured formation enthalpies.", "A label such as Cl1 counts that element's sites, in the structure's order.", "The formation energy is relative to Ti's fitted energy and Cl₂'s fitted energy.", "Its gap is called direct or indirect in the zone of the magnetic cell, which is twice as large as the crystal's primitive cell and folds its bands.", "In our tests on five chlorides and bromides, the gap in r²SCAN with a U was up to 1.5 eV too narrow.", "r²SCAN+U+rVV10 can choose the wrong magnetic order, or give one to a crystal that really has none.", "With a U, an order of the d orbitals can distort a crystal far more than it really does."], "caution": "Some of these results are doubtful; see the notes after them.", "values": {"formation_energy_eV_per_atom": -1.767, "energy_above_hull_meV_per_atom": 114, "band_gap_eV": 1.55, "gap_is_direct": true, "least_direct_gap_eV": 1.55, "density_g_per_cm3": 3.03, "volume_Å3_per_atom": 21.68, "magnetic_order": "antiferromagnetic", "kind_of_order_is_decided_in_this_method": false, "net_moment_μB_per_formula_unit": 0.0, "dimensions_of_bonding": 2, "is_polar": true, "nearest_neighbours_Å": {"Ti–Cl": 2.53}, "neighbours": {"Ti": "6 Cl (2 at 2.53, 2 at 2.56 and 2 at 2.57 Å) and 6 Ti (2 at 3.43, 2 at 3.46 and 2 at 3.51 Å) [TiCl₆ trigonal prism]", "Cl1": "3 Ti (1 at 2.53, 1 at 2.56 and 1 at 2.57 Å)", "Cl2": "3 Ti (1 at 2.53, 1 at 2.56 and 1 at 2.57 Å)"}, "lowest_mixture_of_other_formulas": [{"formula": "Ti7Cl16", "space_group": "Pnnm", "share_of_atoms": 0.958, "formation_energy_eV_per_atom": -1.862, "structure_is_from": "the Materials Project"}, {"formula": "Ti", "share_of_atoms": 0.042}], "energy_above_that_mixture_meV_per_atom": 17}, "measured": ["Measured on TiCl2 (CdI2 type, P-3m1): density 3.06 g/cm³ (X-ray diffraction).", "Measured on TiCl2 (P-3m1): density 3.13 g/cm³ (298 K, printed as relative density).", "Measured on TiCl2 (P-3m1): formation enthalpy -123 kcal/mol, or -1.78 eV/atom (298 K).", "Measured on TiCl2 (P-3m1): formation enthalpy -513.8 kJ/mol (298 K).", "Measured on TiCl2 (P-3m1): formation enthalpy -515.5 kJ/mol (assessment of solution and chlorination calorimetry)."], "structure": {"cell": {"a": 6.56, "b": 3.429, "c": 6.073, "beta": 107.79}, "sites": [["Ti", "2a", 0, 0.2428, 0], ["Cl", "2a", 0.2536, 0.254, 0.4085], ["Cl", "2a", 0.7464, 0.254, 0.2412]], "relaxed_in": "r²SCAN+U+rVV10 (U = 1.4 eV on Ti)", "before_relaxation": {"source": "a calculated one from the Open Quantum Materials Database", "space_group": "R3m", "cell": {"a": 3.264, "c": 20.91}, "sites": [["Ti", "3a", 0, 0, 0], ["Cl", "3a", 0, 0, 0.2579], ["Cl", "3a", 0, 0, 0.4089]]}}, "notes_on_the_results": {"notes": ["The crystal's structure is within 0.1 Å of space group R3m.", "The crystal's relaxation began in space group R3m with 3 atoms in the primitive cell, and didn't keep that symmetry.", "Through its 6 Cl, Ti shares edges with 6 Ti.", "The strongest bonds, judged by their lengths, form layers, and the shortest contact between those is Cl–Cl at 3.66 Å.", "The crystal lies 114 meV per atom above another structure of this formula, a measured one (COD 9009121) in space group P-3m1. That structure has a formation energy of −1.881 eV per atom and 22.9 Å³ per atom, and is listed with 3 atoms in its primitive cell. On its own mesh of k-points, that structure's gap is 2.1 eV in r²SCAN+U+rVV10 (a full calculation may find another magnetic order, and a gap that differs by about 1 eV).", "The lowest calculated mixture of competing phases rests on the fitted energy of Ti, with which that metal's compounds are usually off by 0.1 eV for each of its atoms, and seldom by over 0.3. Alloys and other metal-rich compounds of Ti are left out in r²SCAN+U+rVV10, and one of them might lower the mixture.", "The magnetic order is undecided, since the states that were compared may fill their orbitals differently.", "Occupations of the d shells' natural orbitals, out of 1 for each spin, with U = 1.4 eV on Ti: Ti, majority 0.93, 0.91, 0.14, 0.13, 0.12 and minority 0.12, 0.11, 0.10, 0.08, 0.06.", "The electrons with a U may settle in several states, and this is the lowest that a search found in this cell. The orbitals with a U have less symmetry than the starting structure, and the atoms were free to follow."]}, "run_times": {"relaxation_and_ground_state": ["The learned potential PET-MAD, first guess at the structure, which DFT may not use (3 atoms): 15 s on 4 vCPUs (AMD EPYC).", "r²SCAN+U+rVV10 single point, 26 runs: from 4 s (3 atoms, 256 k-points, light settings) to 76 s (12 atoms, 64 k-points, spin-polarised, light settings) on 4 vCPUs (Intel Xeon), summing to 6.5 min.", "r²SCAN+U+rVV10 single point (12 atoms, 128 k-points, spin-polarised, light settings): 21 s on 16 vCPUs (Intel Xeon).", "r²SCAN+U+rVV10 relaxation, 11 runs (3 atoms): from 6 s (432 k-points, 4 steps) to 26 s (196 k-points, spin-polarised, 7 steps) on 4 vCPUs (Intel Xeon), summing to 2.8 min.", "r²SCAN+U+rVV10 relaxation, 8 runs (spin-polarised): from 9 s (12 atoms, 48 k-points, 2 steps) to 24 s (12 atoms, 144 k-points, 2 steps) on 16 vCPUs (Intel Xeon), summing to 2.2 min.", "r²SCAN+U+rVV10 single point, 11 runs (spin-polarised): from 12 s (3 atoms, 338 k-points, light settings) to 64 s (12 atoms, 64 k-points, light settings) on 4 vCPUs (Intel Xeon), summing to 5.2 min.", "r²SCAN+U+rVV10 search for the lowest filling of the orbitals, 5 runs (spin-polarised, light settings): from 21 s (3 atoms, 50 k-points) to 93 s (12 atoms, 12 k-points) on 4 vCPUs (Intel Xeon), summing to 4.4 min.", "r²SCAN+U+rVV10 single point with band energies, 3 runs (12 atoms, 144 k-points, spin-polarised): from 16 s (bands at 15 k-points) to 28 s (bands at 88 k-points) on 16 vCPUs (Intel Xeon), summing to 67 s.", "Together these used 2.2 vCPU-hours."]}}